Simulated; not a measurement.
{"host": "amorphous Pd₇₈Cu₆Si₁₆", "what": "The cells of an amorphous conductor, as hosts for diffusing guests.", "lab_check": "Only four hosts' densities were compared with measured ones, and with no pass mark. The main method's was 3% under that of Ta–Si–N (from Pokela et al.'s atomic density, 1991), 7% over that of Ni–P (Ogi et al., 2002), 0.2% under that of CuZr (as quoted in arXiv:2508.11989), and 3% under that of Pd₄Si (as quoted by Rodríguez et al., 2022).", "method": "Plane-wave PAW r²SCAN, with a Gaussian smearing of 0.1 eV. The lattices and values are on a shifted 2×2×2 mesh, and the atoms were last relaxed at the one k-point (¼, ¼, ¼). PBEsol's and RPBE's densities only scale those cells to the same pressure. The states at the Fermi level are a mean over 0.5 eV, of both spins. Neighbours lie within 0.45 Å of the sum of the two covalent radii.", "cells": "3 periodic cells with no surface, chosen from four or five for a low energy and no strong Bragg peak, though so small a cell can be partly ordered or demixed. Learned potentials quenched them from the melt (NEP89, under 1 GPa, at about 2 and 30 K/ps). The learned PET-MAD-S 1.6 annealed each briefly and kept whichever of 480 or more local disturbances, swaps of unlike atoms among them, lowered it, and r²SCAN relaxed it to about zero stress. Such a glass can still settle further, and a deposited film can be more porous, less pure or crystalline.", "atoms_in_a_cell": {"Cu": 6, "Pd": 78, "Si": 16}, "in_r²SCAN_without_spin": {"density_g_cm3": 10.33, "one_cell's_rough_bulk_modulus_GPa": 170, "states_at_the_Fermi_level_per_eV_and_atom": 0.42, "mean_Bader_charges_e": {"Cu": 0.23, "Pd": -0.25, "Si": 1.13}}, "density_g_cm3": {"r²SCAN": 10.33, "PBEsol": 10.54, "RPBE": 9.82}, "neighbours_in_r²SCAN": {"Cu around Cu": {"count": 0.56, "mean_Å": 2.59}, "Pd around Cu": {"count": 9.44, "mean_Å": 2.69}, "Si around Cu": {"count": 0.5, "mean_Å": 2.59}, "Cu around Pd": {"count": 0.73, "mean_Å": 2.69}, "Pd around Pd": {"count": 9.53, "mean_Å": 2.85}, "Si around Pd": {"count": 1.67, "mean_Å": 2.46}, "Cu around Si": {"count": 0.19, "mean_Å": 2.59}, "Pd around Si": {"count": 8.15, "mean_Å": 2.46}}, "cells_in_r²SCAN_Å": [{"lattice": [[11.375, 0.174, 0.015], [0.173, 11.431, 0.021], [0.014, 0.02, 11.305]], "atoms": "Cu 5.69 8.41 1.90; Cu 6.05 6.02 2.06; Cu 10.23 9.91 7.29; Cu 2.15 10.71 9.92; Cu 7.62 5.40 11.25; Cu 5.20 3.36 7.11; Pd 7.04 8.00 3.98; Pd 9.77 11.43 0.38; Pd 11.05 9.67 9.87; Pd 1.32 9.05 7.61; Pd 6.85 10.79 4.19; Pd 9.58 9.51 4.20; Pd 1.38 7.28 3.12; Pd 1.88 2.04 9.91; Pd 9.02 0.26 9.01; Pd 0.21 10.85 5.50; Pd 2.43 9.22 5.01; Pd 3.44 1.96 0.99; Pd 4.35 0.43 10.19; Pd 7.96 2.51 11.15; Pd 2.89 0.44 3.19; Pd 4.86 5.60 8.16; Pd 5.64 3.78 0.83; Pd 4.36 3.16 9.71; Pd 10.41 7.38 8.10; Pd 5.39 11.06 1.79; Pd 3.82 7.66 6.74; Pd 3.77 4.56 2.89; Pd 0.92 3.24 1.26; Pd 7.64 6.49 8.79; Pd 3.54 1.31 7.69; Pd 10.80 5.22 2.79; Pd 9.94 2.28 1.84; Pd 1.58 6.27 7.62; Pd 6.48 6.41 6.21; Pd 6.27 1.62 5.65; Pd 3.87 10.06 8.13; Pd 0.79 6.26 0.66; Pd 0.71 4.63 9.79; Pd 6.33 1.38 8.43; Pd 8.76 5.88 4.56; Pd 6.77 4.02 9.24; Pd 9.72 7.10 10.67; Pd 8.52 6.91 1.91; Pd 0.86 0.50 0.75; Pd 1.14 1.94 6.09; Pd 8.56 8.17 6.28; Pd 1.69 8.94 0.38; Pd 9.86 3.39 4.53; Pd 1.42 4.46 4.56; Pd 2.96 7.64 9.55; Pd 9.96 4.58 0.36; Pd 7.98 9.74 1.90; Pd 10.61 8.77 1.47; Pd 3.50 6.89 1.31; Pd 0.39 1.46 3.60; Pd 7.09 10.97 10.72; Pd 10.55 2.29 10.24; Pd 6.01 9.16 6.34; Pd 3.58 2.53 5.09; Pd 5.18 6.09 10.72; Pd 8.25 9.13 8.85; Pd 2.50 3.74 7.62; Pd 11.03 4.74 6.65; Pd 0.81 10.17 2.94; Pd 7.03 8.01 11.15; Pd 11.30 7.59 5.53; Pd 7.61 1.06 2.19; Pd 2.92 4.56 0.26; Pd 4.34 7.11 3.94; Pd 9.84 1.98 6.96; Pd 3.90 5.13 5.70; Pd 6.15 4.59 4.27; Pd 0.39 0.28 8.24; Pd 8.04 4.18 2.28; Pd 7.96 10.99 6.75; Pd 9.51 4.55 8.93; Pd 4.34 11.25 5.49; Pd 5.37 2.17 3.10; Pd 3.36 9.26 2.47; Pd 7.80 3.79 6.56; Pd 4.46 9.24 11.09; Pd 5.62 8.18 8.84; Pd 9.01 0.82 4.62; Si 5.87 1.51 0.46; Si 0.65 7.29 9.85; Si 10.30 7.39 3.39; Si 4.99 9.38 4.19; Si 7.61 2.75 4.11; Si 2.32 2.76 3.08; Si 2.20 6.72 5.27; Si 2.25 11.13 6.64; Si 8.96 9.32 11.09; Si 0.31 2.79 8.20; Si 8.44 2.48 8.77; Si 3.13 10.97 0.81; Si 8.88 5.89 6.90; Si 10.10 11.33 2.68; Si 3.00 5.25 9.41; Si 6.22 10.47 8.46"}, {"lattice": [[11.393, 0.033, 0.026], [0.034, 11.157, -0.144], [0.026, -0.143, 11.535]], "atoms": "Cu 4.25 3.31 10.32; Cu 0.88 9.61 5.64; Cu 7.39 7.97 1.80; Cu 5.83 5.74 6.21; Cu 11.10 0.63 6.31; Cu 9.57 10.30 9.12; Pd 10.86 8.87 10.82; Pd 0.77 9.52 8.34; Pd 10.36 10.53 4.11; Pd 2.18 2.41 9.26; Pd 8.34 11.13 2.43; Pd 8.25 8.13 4.24; Pd 0.47 6.95 1.02; Pd 10.73 4.95 10.91; Pd 4.59 10.23 7.61; Pd 7.56 2.94 2.94; Pd 3.38 8.31 9.24; Pd 2.11 0.34 7.14; Pd 4.73 1.27 6.14; Pd 1.40 9.08 2.94; Pd 4.75 8.32 0.91; Pd 10.89 7.89 4.44; Pd 4.21 5.76 9.58; Pd 2.84 1.67 0.41; Pd 8.07 9.56 -0.09; Pd 7.86 0.87 10.20; Pd 10.42 1.76 2.53; Pd 9.69 6.21 2.62; Pd 2.05 4.54 11.13; Pd 2.84 4.05 2.14; Pd 9.03 3.19 9.27; Pd 1.33 0.58 4.21; Pd 0.47 3.18 4.33; Pd 6.67 3.30 10.91; Pd 9.74 9.21 6.70; Pd 7.81 10.71 5.18; Pd 8.12 3.83 6.61; Pd 5.49 6.67 3.30; Pd 6.53 6.76 10.82; Pd 4.43 3.89 7.63; Pd 2.48 7.63 4.89; Pd 2.38 2.85 6.22; Pd 3.52 5.05 4.71; Pd 5.88 7.56 8.11; Pd 0.95 5.79 3.65; Pd 6.94 5.05 8.70; Pd 4.73 5.26 0.63; Pd 7.69 5.36 4.30; Pd 9.80 0.35 0.27; Pd 7.21 10.28 8.02; Pd 10.25 5.32 5.40; Pd 5.11 8.18 5.60; Pd 0.28 2.18 11.33; Pd 6.45 2.19 8.20; Pd 8.21 6.66 6.68; Pd 3.45 6.51 7.10; Pd 1.64 4.79 8.16; Pd 5.75 9.38 10.14; Pd 2.73 10.95 9.62; Pd 7.28 5.34 1.52; Pd 0.83 11.13 1.35; Pd 10.01 8.98 1.95; Pd 2.11 9.08 0.12; Pd 3.50 10.27 4.94; Pd 3.54 10.86 2.23; Pd 5.75 3.52 5.04; Pd 11.19 1.08 8.87; Pd 5.96 0.95 3.77; Pd 6.03 9.46 3.36; Pd 3.52 2.12 3.81; Pd 0.10 4.17 1.76; Pd 9.31 1.99 4.93; Pd 8.36 7.96 9.15; Pd 0.63 7.12 6.84; Pd 5.19 2.43 1.48; Pd 2.91 6.77 2.18; Pd 10.93 3.16 6.99; Pd 9.13 7.08 0.12; Pd 1.07 6.84 9.74; Pd 10.09 5.57 8.30; Pd 9.09 3.30 0.66; Pd 6.05 10.88 1.03; Pd 8.87 1.07 7.48; Pd 5.19 0.93 10.34; Si 11.39 3.47 9.27; Si 1.50 2.11 2.37; Si 2.77 8.88 6.97; Si 4.01 10.51 -0.08; Si 9.67 3.99 3.43; Si 2.96 6.70 11.34; Si 7.11 1.74 5.89; Si 0.56 10.93 10.53; Si 10.55 7.86 8.60; Si 7.48 1.57 0.95; Si 4.11 1.52 8.33; Si 1.32 4.97 5.83; Si 5.29 4.34 2.86; Si 3.86 8.66 3.21; Si 7.25 8.71 6.34; Si 8.26 5.03 10.69"}, {"lattice": [[11.484, -0.022, -0.106], [-0.022, 11.289, 0.08], [-0.106, 0.08, 11.322]], "atoms": "Cu 3.16 3.08 6.03; Cu 9.45 7.13 0.23; Cu 8.39 8.23 9.35; Cu 5.07 3.74 9.56; Cu 0.56 9.43 2.90; Cu 1.12 7.49 1.02; Pd 11.18 7.56 9.87; Pd 7.43 7.52 6.98; Pd 7.34 4.47 8.18; Pd 11.39 5.13 0.68; Pd 11.42 6.94 5.21; Pd 1.93 5.98 10.31; Pd 6.84 5.26 3.57; Pd 10.85 2.92 2.59; Pd 2.83 3.44 11.10; Pd 4.51 5.66 11.07; Pd 1.79 0.68 6.48; Pd 9.17 2.34 7.78; Pd 4.11 0.46 2.25; Pd 5.54 5.37 6.14; Pd 2.15 7.47 3.46; Pd 5.68 7.52 4.57; Pd 5.50 6.30 8.69; Pd 9.61 1.93 5.08; Pd 9.29 3.87 10.10; Pd 6.67 0.35 3.79; Pd 10.79 4.47 6.66; Pd 0.98 3.61 8.77; Pd 3.94 9.60 4.09; Pd 6.98 1.98 9.31; Pd 7.68 3.66 5.67; Pd 9.36 1.07 10.27; Pd 5.14 0.31 8.21; Pd 4.80 4.02 1.99; Pd 10.60 7.14 2.57; Pd 0.91 6.49 7.80; Pd 2.86 9.41 1.61; Pd 7.64 7.58 2.05; Pd 10.54 11.18 6.98; Pd 8.13 9.60 0.05; Pd 10.13 0.51 1.61; Pd 3.18 2.09 8.60; Pd 0.83 5.09 3.58; Pd 1.05 9.41 7.95; Pd 0.78 2.90 5.12; Pd 3.23 4.94 7.82; Pd 7.47 5.95 10.49; Pd 3.57 5.15 4.31; Pd 0.62 0.90 9.01; Pd 5.49 2.92 4.36; Pd 11.33 0.14 4.21; Pd 10.03 8.45 7.15; Pd 7.49 0.74 0.94; Pd 6.93 3.45 0.32; Pd 1.54 9.49 10.53; Pd 4.65 7.16 2.14; Pd 3.28 7.89 8.93; Pd 9.66 4.87 4.18; Pd 4.34 0.76 5.42; Pd 0.08 2.55 11.29; Pd 2.89 2.54 3.48; Pd 5.86 8.00 11.15; Pd 6.04 9.87 6.05; Pd 5.36 2.89 7.18; Pd 5.89 9.77 1.87; Pd 8.01 10.78 8.34; Pd 10.76 9.24 0.70; Pd 1.42 9.39 5.29; Pd 8.57 10.31 5.48; Pd 8.86 5.00 1.59; Pd 10.32 10.04 9.45; Pd 9.41 6.10 8.42; Pd 5.98 9.04 8.72; Pd 4.27 10.20 10.64; Pd 2.37 0.78 11.06; Pd 7.12 1.13 6.34; Pd 2.57 5.46 1.63; Pd 4.94 1.56 11.16; Pd 9.25 9.66 2.92; Pd 3.56 9.79 6.96; Pd 8.71 7.50 4.60; Pd 1.31 0.74 2.12; Pd 2.94 7.23 6.03; Pd 8.03 2.69 2.98; Si 5.87 1.97 2.14; Si 0.02 0.09 11.24; Si 6.52 11.10 10.24; Si 11.21 5.23 9.64; Si 10.57 9.20 4.92; Si 1.55 3.34 1.74; Si 11.31 2.10 6.97; Si 6.46 5.69 1.29; Si 8.65 5.65 6.19; Si 3.41 7.87 11.34; Si 2.74 11.00 8.86; Si 5.02 7.74 6.91; Si 2.40 0.12 4.16; Si 1.69 5.09 5.90; Si 9.22 2.62 0.84; Si 7.03 9.28 3.84"}], "run_times": ["r²SCAN relaxations of a host's cell, and its pressures in PBEsol and RPBE, in the DFT code, 3 runs (100 atoms): 41 to 53 s each on one H100.", "r²SCAN relaxations of a host's cell, and its pressures in PBEsol and RPBE, in the DFT code (100 atoms): 44 s on one H200.", "a search for open vacancies on the learned potential PET-MAD-S 1.6, 3 runs (100 atoms): 803 to 1,617 s each on 8 vCPUs (AMD EPYC, Intel Xeon).", "a search for paths on the learned potential PET-MAD-S 1.6, 3 runs (99 atoms): 2,631 to 3,158 s each on 4 vCPUs (AMD EPYC).", "r²SCAN relaxations and elastic bands in the DFT code, for a hop into a vacancy, 9 runs (99 atoms): 23 to 38 s each on one H200.", "r²SCAN relaxations and elastic bands in the DFT code, for a hop into a vacancy, 3 runs (99 atoms): 30 to 39 s each on one H100.", "searches for lower electronic states, and single points in r²SCAN, PBEsol and RPBE, in the DFT code, 3 runs (100 atoms): 29 to 38 s each on one H100.", "r²SCAN relaxations at two volumes in the DFT code (100 atoms): 14 s on one H200."]}